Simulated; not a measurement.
{"material": "amorphous SiO₂/largely crystalline HfO₂ with an oxide layer of 50% Al and 50% Ba", "family": "dipole layers between amorphous silica and largely crystalline hafnia", "design": {"dopant": "Ba", "codopant": "Al", "share": 50}, "added_cations_1e14_per_cm2": {"Al": 3.63, "Ba": 3.63}, "method": "Learned potentials made this structure. NEP89 quenched the two films, and PET-MAD relaxed them, and then, with every mass set to 25 u, melted the middle of the stack at 5000 K, held it at 3200 K for 4.5 ps, cooled it to 1400 K in 9 ps and then to 100 K, and relaxed it. r²SCAN at 500 eV (PAW, Γ point, dipole correction) then relaxed it for up to 12 steps, towards 0.12 eV/Å. Atoms tagged 0 stayed where the potentials put them, and those tagged 2 moved as one body. The undoped stacks' and crystalline oxides' values were calculated beforehand in the DFT code, with the same PAW files. A threshold shift is the vacuum step of a blank, which is the same stack with a layer of HfO₂, less this stack's.", "check_against_measurements": "This method missed its check: for six elements, differences between mean shifts were 0.32 V off, where 0.25 was allowed and predicting no change gives 0.44. That supports a large change's direction, and not its size. The other quantities are unchecked. Measured with Al alone, in other stacks: +40 mV for each 10¹⁴/cm² (Suarez-Segovia et al., IEEE Electron Device Letters), and +0.12 V for 0.56 nm of its oxide (Zheng et al., IEEE Transactions on Electron Devices, 2022). No measured shift was compared for Ba.", "limits": "There is no silicon channel, gate metal or fixed charge, and the layer was put at the interface by hand. The potentials have no explicit long-range electrostatics. PET-MAD's energies favour large dipoles more than r²SCAN's do, so it probably exaggerates differences between layers. The slab's free faces can set its gap. The melt's height is fixed by an assumed volume for each oxide, which the added thickness mostly repeats.", "note": "This is one small glass. Its step scatters from glass to glass by 0.6 to 1.2 V, depending on the layer, so only the mean of many is a prediction. A state's shares are as the DFT code divides it among the atoms, and another division would give other shares.", "zero_of_the_shifts": "The blank only adds HfO₂ to HfO₂, which should shift nothing, yet its vacuum step lies 0.26 ± 0.05 V from that of the stack with no layer, for an unknown cause. So the zero of these shifts is unsure by about that much, and those from the blank were mostly more negative than the measured ones.", "threshold_shift_of_all_cells_V": {"mean": -0.695, "standard_error": 0.081, "cells": 128, "mean_from_the_stack_with_no_layer": -0.43}, "r2SCAN": {"vacuum_step_hafnia_less_silica_eV": -0.983, "slab_gap_eV": 3.945, "highest_filled_state_shares": {"O": 0.92, "Si": 0.01, "Hf": 0.06, "Al": 0.0, "Ba": 0.01}, "lowest_empty_state_shares": {"O": 0.41, "Si": 0.0, "Hf": 0.59, "Al": 0.0, "Ba": 0.0}, "threshold_shift_V": -0.072, "largest_force_left_eV_per_angstrom": 0.447, "dopants": {"Al": {"effective_coordination_number": 4.04, "oxygen_bond_angstrom": 1.798, "share_of_its_oxygens_on_Si": 0.4, "share_of_its_oxygens_on_Hf": 0.47}, "Ba": {"effective_coordination_number": 5.54, "oxygen_bond_angstrom": 2.704, "share_of_its_oxygens_on_Si": 0.43, "share_of_its_oxygens_on_Hf": 0.48}}, "Si_O_Si_bridges": 45, "oxygens_on_one_Si": 7, "O_O_bonds": 0}, "structure_from_the_learned_potentials": {"cell_angstrom": [10.5, 10.5, 29.0], "elements": "O Si O O O Si Si Si Si O O Si O O Si O O Si O O O Si O O O O O Si Si Si O O O O O Si O Si O Si O O O Si Si O O O Si Si O O Si O Si O O O O O O Si O O Si O O O O O O Si Hf O O Hf O Hf O Hf O O Hf O Hf O O O O O Hf Hf Hf O O Hf O O O Hf O Hf O Hf O O O O Hf Hf Hf Hf O Hf O O O Hf O O O O O Hf O Hf O O O O Hf O O O O Hf O O O O O Hf O O Al O Al O Ba O Al O O O Ba Ba O O O Al O Ba", "tags": "000101101000011110101101111000110100010111000001100111101000011001010111222211211122221111112221221122221111221112222112212122111112211121222211111111111111111111", "positions_angstrom": [[9.705, 2.914, 5.302], [5.353, 4.503, 6.713], [2.316, 9.972, 5.826], [6.654, 4.198, 10.612], [0.91, 6.389, 7.642], [8.188, 8.481, 15.078], [4.571, 9.651, 11.462], [0.956, 6.766, 6.043], [1.864, 8.69, 10.95], [6.154, 0.969, 7.908], [7.594, 1.298, 5.74], [10.492, 2.656, 8.452], [0.578, 3.699, 7.357], [7.828, 8.219, 10.684], [4.192, 1.988, 11.377], [1.574, 7.419, 10.002], [2.092, 10.04, 10.091], [9.18, 1.547, 6.078], [5.217, 9.881, 9.989], [6.654, 5.392, 6.333], [2.974, 3.065, 11.526], [9.953, 10.367, 11.708], [1.204, 1.643, 8.83], [10.225, 1.289, 12.434], [7.878, 7.981, 13.483], [3.844, 0.5, 11.983], [8.42, 3.529, 11.899], [7.882, 5.614, 7.339], [3.874, 9.891, 6.363], [2.011, 6.292, 8.828], [8.899, 7.12, 15.738], [6.122, 6.586, 9.741], [5.508, 2.968, 6.196], [2.196, 5.557, 12.337], [10.183, 0.298, 5.729], [0.75, 9.684, 6.292], [4.953, 0.424, 5.66], [7.69, 6.982, 9.661], [9.308, 1.839, 7.677], [2.798, 4.664, 11.17], [10.025, 0.057, 10.094], [5.696, 4.718, 13.498], [0.666, 5.363, 5.22], [6.073, 1.426, 6.342], [3.725, 6.947, 6.525], [9.153, 5.271, 6.494], [5.13, 4.514, 8.334], [2.061, 4.91, 9.675], [8.353, 4.25, 10.12], [10.303, 4.247, 6.035], [4.221, 5.457, 6.068], [9.707, 3.382, 9.701], [0.884, 0.121, 9.207], [8.432, 10.097, 12.182], [5.515, 5.094, 9.774], [3.804, 10.355, 7.927], [0.144, 3.547, 13.509], [2.442, 7.147, 5.589], [4.506, 8.368, 6.288], [0.769, 9.697, 7.925], [0.193, 8.203, 5.826], [7.441, 8.824, 12.154], [5.835, 9.088, 12.332], [7.91, 7.113, 7.989], [4.909, 0.551, 8.877], [0.576, 9.106, 11.947], [7.689, 4.542, 8.56], [4.405, 1.818, 9.744], [3.37, 6.848, 8.122], [3.348, 8.525, 11.669], [8.685, 5.86, 10.41], [9.448, 2.658, 12.996], [1.063, 6.474, 23.342], [1.055, 2.472, 21.773], [1.063, 4.997, 21.958], [4.561, 1.22, 23.354], [9.868, 1.204, 19.842], [6.403, 10.07, 17.618], [2.812, 5.324, 23.774], [1.168, 2.166, 19.622], [5.571, 2.313, 12.103], [1.308, 5.94, 18.196], [6.31, 3.883, 22.248], [6.313, 0.072, 23.78], [1.059, 1.217, 23.353], [8.059, 10.251, 21.959], [2.866, 1.07, 19.988], [2.828, 3.65, 20.046], [4.746, 8.746, 17.954], [3.415, 0.454, 16.596], [8.064, 2.715, 16.144], [4.493, 2.4, 19.679], [8.061, 6.473, 23.344], [4.558, 7.721, 21.766], [1.061, 10.252, 21.952], [10.051, 4.63, 18.1], [2.81, 2.514, 23.728], [8.056, 2.473, 21.768], [1.216, 3.366, 17.907], [9.662, 10.429, 18.268], [6.313, 7.763, 23.721], [8.06, 1.222, 23.352], [4.562, 10.248, 21.965], [2.811, 3.882, 22.252], [9.948, 3.701, 20.022], [1.191, 0.534, 18.233], [7.645, 0.75, 18.794], [9.488, 6.426, 19.091], [6.311, 9.135, 22.249], [9.81, 9.138, 22.238], [3.138, 10.249, 18.425], [2.997, 4.729, 17.782], [8.143, 3.672, 18.127], [4.562, 6.468, 23.349], [2.805, 7.766, 23.719], [9.803, 2.518, 23.73], [8.057, 7.723, 21.759], [0.808, 7.579, 19.326], [3.902, 5.216, 15.977], [9.812, 5.328, 23.772], [4.56, 4.997, 21.958], [6.278, 1.208, 16.447], [9.811, 7.768, 23.709], [4.784, 7.588, 19.608], [4.558, 2.469, 21.769], [2.81, 9.134, 22.244], [9.524, 9.41, 15.217], [4.158, 3.003, 17.752], [9.578, 4.164, 16.211], [6.324, 8.94, 20.181], [8.023, 7.772, 19.68], [9.812, 0.074, 23.77], [6.311, 5.322, 23.772], [9.861, 8.896, 20.086], [3.951, 2.623, 15.014], [8.139, 2.445, 19.678], [2.806, 0.071, 23.773], [6.523, 6.548, 19.29], [8.06, 5.0, 21.956], [1.063, 7.722, 21.755], [6.308, 2.514, 23.723], [9.809, 3.885, 22.253], [6.279, 3.271, 20.144], [2.696, 8.55, 19.743], [6.546, 3.685, 12.383], [4.315, 5.161, 10.815], [4.578, 1.784, 16.406], [8.112, 8.927, 18.04], [10.272, 5.994, 13.328], [9.358, 1.264, 16.83], [4.927, 4.056, 14.952], [4.978, 0.641, 18.798], [6.795, 8.891, 15.782], [8.345, 2.358, 14.15], [6.641, 6.1, 16.821], [1.229, 1.941, 15.461], [1.207, 7.349, 14.99], [0.396, 8.59, 17.637], [6.392, 3.811, 15.907], [10.495, 8.067, 15.961], [4.02, 5.951, 18.83], [3.459, 7.068, 14.088]]}, "structure_after_r2SCAN": {"cell_angstrom": [10.5, 10.5, 29.0], "elements": "O Si O O O Si Si Si Si O O Si O O Si O O Si O O O Si O O O O O Si Si Si O O O O O Si O Si O Si O O O Si Si O O O Si Si O O Si O Si O O O O O O Si O O Si O O O O O O Si Hf O O Hf O Hf O Hf O O Hf O Hf O O O O O Hf Hf Hf O O Hf O O O Hf O Hf O Hf O O O O Hf Hf Hf Hf O Hf O O O Hf O O O O O Hf O Hf O O O O Hf O O O O Hf O O O O O Hf O O Al O Al O Ba O Al O O O Ba Ba O O O Al O Ba", "tags": "000101101000011110101101111000110100010111000001100111101000011001010111222211211122221111112221221122221111221112222112212122111112211121222211111111111111111111", "positions_angstrom": [[9.705, 2.914, 5.302], [5.353, 4.503, 6.713], [2.316, 9.972, 5.826], [6.775, 4.101, 10.634], [0.91, 6.389, 7.642], [8.357, 8.128, 14.726], [4.609, 9.6, 11.436], [0.956, 6.766, 6.043], [1.887, 8.676, 10.945], [6.154, 0.969, 7.908], [7.594, 1.298, 5.74], [10.492, 2.656, 8.452], [0.578, 3.699, 7.357], [7.847, 8.344, 10.47], [4.291, 1.942, 11.393], [1.563, 7.391, 10.019], [2.104, 10.026, 10.084], [9.18, 1.547, 6.078], [5.232, 9.86, 9.961], [6.654, 5.392, 6.333], [3.041, 2.987, 11.521], [9.956, 10.326, 11.667], [1.204, 1.643, 8.83], [10.261, 1.238, 12.403], [8.075, 7.778, 13.106], [3.912, 0.451, 11.983], [8.672, 3.658, 11.78], [7.882, 5.614, 7.339], [3.874, 9.891, 6.363], [2.011, 6.292, 8.828], [9.162, 6.765, 15.216], [6.184, 6.513, 9.807], [5.508, 2.968, 6.196], [2.329, 5.457, 12.277], [10.183, 0.298, 5.729], [0.75, 9.684, 6.292], [4.953, 0.424, 5.66], [7.713, 6.995, 9.625], [9.308, 1.839, 7.677], [2.903, 4.574, 11.105], [10.027, 0.052, 10.066], [5.923, 4.549, 13.512], [0.666, 5.363, 5.22], [6.073, 1.426, 6.342], [3.725, 6.947, 6.525], [9.153, 5.271, 6.494], [5.13, 4.514, 8.334], [2.124, 4.888, 9.643], [8.414, 4.284, 10.111], [10.303, 4.247, 6.035], [4.221, 5.457, 6.068], [9.761, 3.431, 9.658], [0.901, 0.119, 9.203], [8.428, 10.096, 12.141], [5.635, 4.988, 9.792], [3.804, 10.355, 7.927], [0.218, 3.416, 13.548], [2.442, 7.147, 5.589], [4.506, 8.368, 6.288], [0.769, 9.697, 7.925], [0.193, 8.203, 5.826], [7.486, 8.795, 11.986], [5.891, 9.004, 12.264], [7.91, 7.113, 7.989], [4.909, 0.551, 8.877], [0.584, 9.097, 11.92], [7.689, 4.542, 8.56], [4.426, 1.806, 9.747], [3.37, 6.848, 8.122], [3.377, 8.492, 11.635], [8.751, 5.912, 10.35], [9.529, 2.657, 12.87], [1.196, 5.906, 22.813], [1.188, 1.904, 21.245], [1.196, 4.429, 21.429], [4.694, 0.652, 22.825], [10.019, 0.63, 19.268], [6.493, 9.512, 17.141], [2.946, 4.756, 23.245], [1.282, 1.646, 19.069], [5.715, 2.219, 12.033], [1.379, 5.456, 17.737], [6.444, 3.316, 21.719], [6.446, -0.496, 23.251], [1.193, 0.649, 22.824], [8.192, 9.683, 21.43], [2.96, 0.53, 19.432], [2.918, 3.101, 19.521], [4.792, 8.211, 17.402], [3.651, -0.048, 16.043], [8.031, 2.248, 15.83], [4.612, 1.835, 19.161], [8.195, 5.905, 22.815], [4.691, 7.153, 21.237], [1.194, 9.684, 21.423], [10.104, 4.163, 17.642], [2.943, 1.946, 23.199], [8.19, 1.906, 21.239], [1.253, 2.905, 17.379], [9.805, 9.969, 17.626], [6.447, 7.195, 23.193], [8.194, 0.654, 22.823], [4.695, 9.68, 21.436], [2.944, 3.314, 21.723], [10.054, 3.14, 19.528], [1.334, 0.106, 17.576], [7.793, 0.246, 18.183], [9.587, 5.912, 18.62], [6.444, 8.567, 21.721], [9.943, 8.57, 21.709], [3.244, 9.739, 17.856], [3.034, 4.212, 17.456], [8.204, 3.122, 17.723], [4.695, 5.9, 22.82], [2.938, 7.198, 23.19], [9.937, 1.95, 23.201], [8.19, 7.155, 21.23], [0.961, 7.079, 18.902], [3.89, 4.796, 15.688], [9.945, 4.76, 23.243], [4.694, 4.429, 21.43], [6.426, 0.614, 15.912], [9.945, 7.201, 23.18], [4.903, 7.064, 19.066], [4.691, 1.902, 21.24], [2.943, 8.566, 21.715], [9.625, 9.132, 15.021], [4.153, 2.428, 17.276], [9.288, 3.989, 15.834], [6.461, 8.439, 19.63], [8.15, 7.279, 19.141], [9.946, -0.494, 23.241], [6.445, 4.754, 23.243], [9.982, 8.362, 19.582], [4.027, 2.208, 14.528], [8.277, 1.855, 19.204], [2.94, -0.496, 23.244], [6.632, 6.103, 18.604], [8.194, 4.433, 21.428], [1.197, 7.155, 21.226], [6.441, 1.946, 23.194], [9.942, 3.318, 21.724], [6.402, 2.678, 19.628], [2.817, 8.092, 19.269], [6.854, 3.432, 12.502], [4.421, 5.038, 10.811], [4.776, 1.35, 15.878], [8.281, 8.428, 17.503], [10.428, 5.867, 12.879], [9.516, 0.955, 16.295], [4.899, 3.695, 14.697], [5.103, 0.092, 18.299], [6.893, 8.355, 15.355], [8.087, 2.413, 13.684], [7.037, 5.524, 16.187], [1.517, 1.399, 14.986], [1.428, 7.24, 14.511], [0.6, 8.143, 17.218], [6.224, 3.146, 15.749], [10.693, 7.732, 15.551], [4.006, 5.418, 18.589], [3.757, 6.862, 13.969]]}, "run_times": ["melt and quench of 2 cells with the learned potential PET-MAD, 64 runs (162 atoms): 2,515 to 5,271 s each on 4 vCPUs (AMD EPYC, Intel Xeon).", "r²SCAN relaxation, 128 runs (162 atoms): 84 to 915 s each on 16 vCPUs (AMD EPYC, Intel Xeon).", "HSE06 single point, 4 runs (162 atoms): 379 to 1,149 s each on 16 vCPUs (AMD EPYC, Intel Xeon)."]}